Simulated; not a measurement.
{"formula": "Ag2SiS3", "space_group": "Cmc2_1", "property": "elastic stiffness", "method": {"name": "r²SCAN, from the stresses under strains of about 1% with the atoms relaxed, at 0 K", "program": "dft", "known_error": "In our tests of r²SCAN on semiconductors and insulators without moments, the bulk modulus was typically 6% from the measured one (167 crystals), and the shear modulus 4%, mostly too high (57)."}, "notes": ["The constants are the independent ones, in Voigt's notation, with x along a and y in the plane of a and b.", "The first three moduli are a polycrystal's, as Hill's means of Reuss's and Voigt's bounds, and they give the sound speeds and the Debye temperature. The hydrostatic bulk modulus is a single crystal's, in the limit of zero pressure. The minimum conductivity is Cahill's estimate of what vibrations alone would carry in the same solid fully disordered, at high temperature, and isn't the crystal's.", "An elastically stable crystal can still have unstable vibrations.", "The remaining notes are on the crystal's structure and ground state.", "r²SCAN puts Cu's and Ag's filled d levels too high, so such a compound's gap is typically 0.6 to 1.1 eV too narrow, and can close."], "caution": "The crystal's structure or ground state is in some doubt; see the notes after the results.", "structure": {"cell": {"a": 11.546, "b": 7.055, "c": 6.28}, "sites": [["Ag", "8b", 0.1482, 0.1353, 0], ["Si", "4a", 0, 0.3463, 0.472], ["S", "4a", 0, 0.3707, 0.8288], ["S", "8b", 0.1537, 0.2077, 0.3953]], "relaxed_in": "r²SCAN", "starting_structure": "a calculated one from the Open Quantum Materials Database"}, "values": {"bulk_modulus_GPa": 56.8, "shear_modulus_GPa": 14.8, "young_modulus_GPa": 40.7, "poisson_ratio": 0.38, "elastically_stable": true, "elastic_constants_GPa": {"C11": 61.8, "C12": 51.4, "C13": 37.7, "C22": 92.0, "C23": 54.9, "C33": 91.7, "C44": 11.1, "C55": 16.1, "C66": 15.2}, "density_g_per_cm3": 4.42, "hydrostatic_bulk_modulus_GPa": 54.3, "bulk_modulus_bounds_GPa": [54.3, 59.3], "shear_modulus_bounds_GPa": [14.3, 15.2], "universal_anisotropy_index": 0.44, "bulk_over_shear_modulus": 3.85, "young_moduli_along_x_y_z_GPa": [32.2, 41.2, 57.4], "linear_compressibilities_along_x_y_z_per_TPa": [12.2, 0.84, 5.39], "longitudinal_sound_speed_km_per_s": 4.16, "transverse_sound_speed_km_per_s": 1.83, "mean_sound_speed_km_per_s": 2.06, "debye_temperature_K": 222, "minimum_lattice_thermal_conductivity_W_per_m_K": 0.57}, "measured": ["Measured on Ag2SiS3 (monoclinic, P21/c): density 4.3988 g/cm³ (calculated from X-ray cell)."], "ground_state": {"method": "r²SCAN", "program": "dft", "energy_above_hull_meV_per_atom": 12, "magnetic_order": "none"}, "notes_on_the_results": {"notes": ["The remaining notes are on the crystal's structure and ground state.", "Another structure of this formula, one from the Materials Project in space group P2_1/c, lies 9 meV per atom below the crystal."]}, "run_times": {"this_property": ["r²SCAN relaxation in a fixed cell for the elastic constants, 6 runs (12 atoms, 72 k-points): from 14 s (5 steps) to 19 s (6 steps) on 16 vCPUs (AMD EPYC), summing to 1.7 min.", "r²SCAN relaxation in a fixed cell for the elastic constants (12 atoms, 72 k-points, 3 steps): 30 s on 4 vCPUs (AMD EPYC).", "Together these used 29 vCPU-minutes."]}}